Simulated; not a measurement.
{"formula": "AgPdIrO6", "space_group": "P-31c", "property": "magnetic ground state among collinear orders", "method": {"name": "r²SCAN", "program": "The DFT code, and the DFT code for spin–orbit coupling, in r²SCAN's locally collinear form", "known_error": "On oxides and halides that come out as metals without a U in our tests, it told rightly whether a magnet has a net moment or is an antiferromagnet in 25 of 44, and gave moments to 32 of 38 that have no magnetic order. Its competing phases and elements may have used any of our builds. Put on one zero, their energies agreed within 0.13 meV per atom in nine of ten, but about one magnetic run in fifty ended in another state."}, "notes": ["The moments are spins alone, and a site's is that within a sphere whose radius is about 0.4 of its atom's shortest bond. That holds only a third to three quarters of a 4d or 5d ion's spin.", "The values with spin–orbit coupling rest on a further run, with no atom moved and the spins started along c. All the others leave it out.", "The polarisation is averaged over about 0.1 eV.", "Without a U, r²SCAN can turn an insulating oxide or halide with moments into a metal.", "The magnetic orders were compared without spin–orbit coupling, which is strong on Ir, and can change which is lowest.", "r²SCAN can give a metal moments that are too large, or that the real one lacks, and can choose the wrong order."], "caution": "Some of these results are doubtful; see the notes after them.", "values": {"magnetic_order": "ferromagnetic", "kind_of_order_is_decided_in_this_method": false, "net_moment_μB_per_formula_unit": 1.94, "magnetisation_T": 0.21, "site_moments_μB": {"Ag": -0.05, "Pd": 0.04, "Ir": 0.73, "O": 0.13}, "spin_polarisation_at_fermi_level_percent": 41, "with_spin_orbit": {"sizes_of_spin_moments_μB": {"Ir": 0.65}, "net_spin_moment_μB_per_formula_unit": 1.71}, "without_it_on_the_same_k_points": {"sizes_of_spin_moments_μB": {"Ir": 0.74}, "net_spin_moment_μB_per_formula_unit": 1.92}, "list_of_orders": [{"order": "parallel spins", "energy_meV_per_magnetic_atom": 0}, {"order": "spins opposed in 2/3 of the Ir–Ir pairs at 5.17 Å and 2/3 at 5.49 Å", "energy_meV_per_magnetic_atom": 5.0}, {"order": "spins opposed in 2/3 of the Ir–Ir pairs at 5.17 Å and 1/3 at 5.49 Å", "energy_meV_per_magnetic_atom": 7.6}, {"order": "spins opposed in none of the Ir–Ir pairs at 5.17 Å and half at 5.49 Å", "energy_meV_per_magnetic_atom": 8.4}]}, "structure": {"cell": {"a": 5.172, "c": 9.217}, "sites": [["Ag", "2b", 0, 0, 0], ["Pd", "2c", "1/3", "2/3", 0.25], ["Ir", "2d", "2/3", "1/3", 0.25], ["O", "12i", 0.01, 0.3733, 0.6348]], "relaxed_in": "r²SCAN", "starting_structure": "a calculated one from the Alexandria database"}, "ground_state": {"method": "r²SCAN", "program": "The DFT code, and the DFT code for spin–orbit coupling, in r²SCAN's locally collinear form", "energy_above_hull_meV_per_atom": 72}, "notes_on_the_results": {"notes": ["By their coarse meshes of k-points, the list's energies can be several meV off.", "The magnetic order is undecided, since the lowest states are too close to rank with confidence. One of them has opposed spins and no net moment, and the values are for another.", "This is the lowest state found from 16 collinear starts. The list's distances and energies, per Ir, are from rougher runs with fewer k-points, on the structure relaxed from parallel spins. With the two compared states relaxed and with the full k-points, the best other state lies 0.4 meV per Ir higher. The list leaves out further states, from +27 up.", "With spin–orbit coupling, Ir's spin density can point many ways within each atom, and r²SCAN has no unique form for that. The run with it takes the locally collinear form, which follows the spin's direction at each point. The gap and Ir's spin can depend strongly on that choice, and on the code. The projected form, which is the DFT code's default and takes only the spin along one axis, tends to give narrower gaps, and the multicollinear form wider ones. None is known to be the most accurate.", "The integral of the spin density's size, whatever its direction, is 1.92 μB per formula unit with the coupling and 2.15 without it."]}}